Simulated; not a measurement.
{"formula": "SmIr2Ge2", "space_group": "P4/nmm", "property": "electron–phonon coupling and superconductivity", "method": {"name": "Harmonic phonons and their coupling to the electrons by linear response in r²SCAN, without spin–orbit coupling, and then the isotropic Eliashberg equations, with an assumed μ* of 0.13, the conventional value (arXiv:cond-mat/9604124), which we take at the phonons' root mean square energy", "program": "our DFT code", "known_error": "In our tests on 39 superconductors it gave 0.3 to 5.5 times the measured transition temperature, and typically 1.3 times, on 20 its λ was typically 1.5 times the value inferred from experiment, and a few metals that hardly superconduct, or don't, got transitions of up to 12 K, but no crystal in those tests has 4f moments."}, "notes": ["The mesh of phonons stands for a supercell 12 Å wide. The electrons' smearing of 0.4 eV, with which the phonons were calculated, can hide a weak charge-density wave. For the sums over the Fermi surface, the phonons and their coupling were interpolated onto a much denser mesh.", "The 4f moments of Sm, which would break the pairs and could remove any transition, are left out. Spin–orbit coupling is left out, which may matter with Ir.", "Our own script gets the gap at 0 K, which is Δ and not 2Δ, from the isotropic transition by Mitrović's fit, the coherence length from that gap, and the penetration depth from λ and the plasma energy, as means over directions for a crystal without defects.", "The remaining notes are on the crystal's structure and ground state.", "Sm is calculated as trivalent, with its 4f electrons held in the core, so their moment and levels are left out. Its PAW file is pslibrary's, regenerated with an added f projector that was set by agreement with VASP.", "The ground state's values with spin–orbit coupling are our DFT code's without it, plus the changes that VASP finds in r²SCAN, since our DFT code can't add it with our PAW files that hold 4f electrons in the core."], "structure": {"origin_choice": 2, "cell": {"a": 4.233, "c": 10.055}, "sites": [["Sm", "2c", 0.25, 0.25, 0.2545], ["Ir", "2a", 0.75, 0.25, 0], ["Ir", "2c", 0.25, 0.25, 0.6277], ["Ge", "2b", 0.75, 0.25, 0.5], ["Ge", "2c", 0.25, 0.25, 0.8686]], "relaxed_in": "r²SCAN", "starting_structure": "a calculated one from the Materials Project"}, "values": {"electron_phonon_coupling_lambda": 0.7, "lambda_by_the_element_that_moves": {"Sm": 0.16, "Ir": 0.36, "Ge": 0.18}, "three_lowest_branches_share_of_lambda_percent": 42, "most_strongly_coupled_share_of_the_zone_that_gives_half_of_lambda_percent": 41, "superconducting_temperature_without_4f_moments_K": 2.7, "superconducting_temperature_at_other_mu_star_without_4f_moments_K": {"0.10": 3.7, "0.16": 1.9}, "superconducting_temperature_anisotropic_without_4f_moments_K": 3.0, "superconducting_temperature_by_mcmillans_formula_without_4f_moments_K": 3.1, "superconducting_temperature_by_allen_and_dynes_formula_without_4f_moments_K": 3.2, "superconducting_gap_without_4f_moments_meV": 0.43, "gap_spread_without_4f_moments_percent": 38, "london_penetration_depth_without_4f_moments_nm": 64, "coherence_length_without_4f_moments_nm": 140, "sommerfeld_coefficient_with_phonon_enhancement_mJ_per_K2_per_mol_of_formula_units": 9.7, "states_of_both_spins_at_fermi_level_per_eV_per_atom": 0.48, "plasma_energy_eV": 4.0, "root_mean_square_fermi_speed_1e6_m_per_s": 0.48, "coupling_weighted_logarithmic_mean_phonon_energy_meV": 9.8, "coupling_weighted_root_mean_square_phonon_energy_meV": 13, "lambda_times_mean_square_phonon_energy_meV2": 120, "phonon_energy_below_which_half_of_lambda_lies_meV": 9.6, "highest_phonon_energy_meV": 36}, "ground_state": {"method": "r²SCAN", "program": "our DFT code", "energy_above_hull_meV_per_atom": 0, "magnetic_order_without_4f_moments": "none"}, "notes_on_the_results": {"notes": ["The anisotropic transition temperature is from equations that let the gap vary over the Fermi surface, and follow the density of states away from the Fermi level. At a quarter of that temperature, the middle 90% of the states at the Fermi level have gaps of 0.36 to 0.53 meV, a spread of 38% of their mean.", "With an eighth of the points on the mesh for the Fermi surface, λ comes out within 1%, and the transition within 0.1 K. The full mesh's density of states is within 3% of the converged one. The phonons' own mesh wasn't refined. At q = (0, 0, 0.5), q = (0.5, 0, 0.5) and q = (0.5, 0.5, 0.5) in the reciprocal axes of the cell that is given, where a distortion would double the primitive cell, the phonons are merely interpolated, so an instability there could be missed."]}, "run_times": {"this_property": ["Our DFT code, r²SCAN single point, 2 runs (10 atoms): 9 s (64 k-points) and 23 s (486 k-points) on 4 vCPUs (AMD EPYC).", "Our DFT code, r²SCAN relaxation (10 atoms, 200 k-points, 3 steps): 20 s on 4 vCPUs (AMD EPYC).", "Our DFT code, r²SCAN DFPT electron–phonon coupling with its ground state, Boltzmann resistivity and Eliashberg equations (10 atoms, 216 k-points, 8-point q-mesh, 4,096-point fine k- and q-mesh): 25 min on 60 vCPUs (Intel Xeon).", "Together these used 25 vCPU-hours."]}}